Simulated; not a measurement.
{"formula": "SrCuO2", "space_group": "Cmcm", "property": "barrier to an ion's migration", "of": {"ion": "O", "charge": -2, "mechanism": "vacancy", "path": "the easiest"}, "method": {"name": "r²SCAN in a supercell, on paths from nudged elastic bands in the learned potential PET-OMat", "program": "The DFT code, with UPET 0.3.1 and ASE 3.30 for the paths", "known_error": "For doubly charged ions in magnets we have compared only two barriers with measurements, and r²SCAN+U was within the measured range for Co in CoO, and 0.4 eV above it for Ni in NiO, where half of that came from a saddle that ended in a higher electronic state."}, "notes": ["Those differ slightly, which adds to the error of any difference between the runs, and can by itself fail a check.", "The barrier is the least energy, above the lowest form of one isolated vacancy, at which the hops that were found join into an endless path. The energy to make the vacancy, its binding to other defects, and zero-point motion are left out.", "The supercell has 64 atoms and repeats every 9.7 Å, with the crystal's lattice held. The vacancy is made by removing O²⁻, against a uniform background charge, so no polaron goes with it.", "The potential's own values and the size corrections come from structures that the learned potential PET-OMat relaxed and DFT didn't. The potential was trained on PBE, and has no notion of charge.", "Each energy has its own size correction, for the strain between the defect and its periodic copies, which the potential finds in a cell of 320 atoms. By a sum over point charges, the charge's interaction with its copies makes the barrier too high by about 0.7 eV divided by the static permittivity, which wasn't calculated.", "An element's sites are numbered in the order in which the structure lists them.", "Fixed settings of the search for hops, unless a run says otherwise: BFGS relaxes the defect's forms to 0.015 eV/Å or for 150 steps, whichever comes first. A band starts with 5 to 9 images between its ends, and has springs of 1 eV/Å² and the improved tangent. FIRE moves it to 0.3 eV/Å or for 25 steps, and then, with its top image climbing and looser limits for the others, to 0.04 eV/Å or for 80 steps. A band that passes a resting place is split there. A top image that hasn't settled is then moved on its own, by BFGS. A hop is given up if its ends relax to other places, if over 0.12 eV/Å is left on its top image, or if an atom jumps over 2.2 Å between images. In a larger cell BFGS relaxes each form and saddle to 0.01 eV/Å or for 110 steps, with a saddle kept from moving along its band. Any band still running 120 minutes into the search is stopped, and so is any relaxation at 180 minutes.", "Fixed settings of DFT's correction of a hop: it takes up to 10 quasi-Newton steps, which start from the potential's force constants and move no atom over 0.2 Å. They end once the next is predicted to change the energy by under 0.02 eV, or 0.06 after the last that is allowed, and that change is added. A saddle whose first forces reach 0.15 eV/Å (rms) is also tested by a step off it, if any step is left.", "The remaining notes are on the crystal's structure and ground state.", "r²SCAN can choose the wrong magnetic order, or give one to a crystal that really has none."], "caution": "Some of these results are doubtful; see the notes after them.", "values": {"barrier_eV": 1.32, "path_crosses_the_crystal": "along a", "hops_calculated_in_DFT": [{"between": "O2 and O2", "length_Å": 3.59, "direction": "along a", "saddle_above_the_lowest_form_eV": 1.32}, {"between": "O2 and O2", "length_Å": 2.66, "direction": "in the bc plane", "saddle_above_the_lowest_form_eV": 1.38}], "neighbours_of_the_moving_ion": {"at_the_limiting_saddle": "4 Cu at 2.02 to 2.35 Å and 1 Sr at 2.43 Å", "nearest_other_atom_there": "O at 2.70 Å", "nearest_Cu_there_had_they_not_moved": "2.26 to 2.57 Å", "nearest_Cu_when_it_is_on_its_lattice_site": "3 at 1.90 to 1.96 Å"}, "size_correction_in_the_barrier_eV": 0.0, "by_the_learned_potential_alone": {"barrier_eV": 0.97, "energies_along_the_limiting_hop_without_size_correction_eV": [0.0, 0.19, 0.56, 0.92, 0.95, 0.97, 0.62, 0.2, 0.0], "limiting_hop_bows_by_Å": 0.6}}, "structure": {"cell": {"a": 3.591, "b": 16.225, "c": 3.913}, "sites": [["Sr", "4c", 0, 0.168, 0.25], ["Cu", "4c", 0, 0.4385, 0.25], ["O", "4c", 0, 0.3211, 0.25], ["O", "4c", 0, 0.5554, 0.25]], "relaxed_in": "r²SCAN", "starting_structure": "a calculated one from the Materials Project"}, "ground_state": {"method": "r²SCAN", "program": "dft", "energy_above_hull_meV_per_atom": 0, "magnetic_order": "antiferromagnetic"}, "notes_on_the_results": {"notes": ["As the potential relaxes it, without DFT, the vacancy is lowest at O2. It is 1.76 eV higher at O1.", "The supercell's net moment is 0.0 μB with the vacancy at rest, and 0.0 at the saddle. Each was started from one pattern of spins, and other states of the spins or orbitals, which weren't searched, could shift the barrier.", "On the potential's vacancy and saddle, r²SCAN found forces of 0.34 eV/Å (rms). Relaxing them in r²SCAN moved atoms by up to 0.46 Å. That took 3 steps for the vacancy and 9 steps for the saddle.", "By the potential alone, on structures that it relaxed and with its size corrections, joining hops into one network in the ac plane takes 0.12 eV more than its own easiest path.", "Joining hops into one network in all three directions takes 3.46 eV, by a calculation that rests partly on structures which only the potential relaxed.", "To the potential this lattice is squeezed, with a mean pressure of 3.3 GPa, which can shift its own values. PET-OMat takes no spins as input, and learned mostly from parallel ones.", "In the supercell the potential has 0.97 eV for the saddle that limits its own easiest path, and on the same structures, with no atom moved, a second potential, MACE-MPA-0, has 1.05 eV.", "The search follows a limited number of forms and hops, and can miss a lower path. Of 11 candidate hops, 9 were followed to a saddle.", "The remaining notes are on the crystal's structure and ground state.", "Without a U, the gap in r²SCAN of a compound with moments on an open d shell can be several times too narrow."]}, "run_times": {"this_property": ["The learned potential PET-OMat, relaxations and nudged elastic bands for a vacancy's hops (63 atoms, at least 9 paths, minima and saddles relaxed again with 319 atoms): 8.0 min on 16 vCPUs (Intel Xeon).", "The learned potential PET-OMat, finite-difference Hessian to precondition DFT's steps, 3 runs (63 atoms): 38 to 51 s each on 4 vCPUs (AMD EPYC), summing to 2.3 min.", "r²SCAN single point, with its SCF unconverged (63 atoms, 1 k-point, spin-polarised, charged cell): 14 min on 4 vCPUs (Intel Xeon).", "r²SCAN single point, 2 runs (63 atoms, 1 k-point, spin-polarised, charged cell): 2.9 to 3.5 min each on 16 vCPUs (AMD EPYC).", "r²SCAN single point, 5 runs (63 atoms, 1 k-point, spin-polarised, charged cell): 2.1 to 7.5 min each on 4 vCPUs (Intel Xeon), summing to 24 min.", "r²SCAN single point, 13 runs (63 atoms, 1 k-point, spin-polarised, charged cell): 31 to 95 s each on 4 vCPUs, summing to 12 min.", "Together these used 7.3 vCPU-hours."]}}